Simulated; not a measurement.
{"formula": "Bi5In2O12", "space_group": "C2/m", "property": "magnetic ground state among collinear orders", "method": {"name": "r²SCAN", "program": "dft", "known_error": "On oxides and halides that come out as metals without a U in our tests, it told rightly whether a magnet has a net moment or is an antiferromagnet in 25 of 44, and gave moments to 32 of 38 that have no magnetic order. Its competing phases and elements may have used one too. Put on one zero, their energies agreed within 0.13 meV per atom in nine of ten, but about one magnetic run in fifty ended in another state."}, "notes": ["The moments are spins alone, and a site's is that within a sphere whose radius is about 0.4 of its atom's shortest bond.", "A label such as Bi3 counts that element's sites, in the structure's order.", "The values with spin–orbit coupling rest on a further run, with no atom moved and the spins started along c. All the others leave it out.", "Without a U, r²SCAN can turn an insulating oxide or halide with moments into a metal.", "r²SCAN can give a metal moments that are too large, or that the real one lacks, and can choose the wrong order."], "caution": "Some of these results are doubtful; see the notes after them.", "values": {"magnetic_order": "ferromagnetic", "kind_of_order_is_decided_in_this_method": false, "net_moment_μB_per_formula_unit": 0.96, "magnetisation_T": 0.041, "site_moments_μB": {"Bi3": 0.05, "O3": 0.15, "O4": 0.04}, "spin_polarisation_at_fermi_level_percent": -56, "with_spin_orbit": {"sizes_of_spin_moments_μB": {"O": {"from": 0.01, "to": 0.16}}, "net_spin_moment_μB_per_formula_unit": 0.98}, "without_it_on_the_same_k_points": {"sizes_of_spin_moments_μB": {"O": {"from": 0.0, "to": 0.16}}, "net_spin_moment_μB_per_formula_unit": 0.98}, "list_of_orders": [{"order": "parallel spins", "energy_meV_per_magnetic_atom": 0}, {"order": "spins opposed in all of the O3–O3 pairs at 6.41 Å", "energy_meV_per_magnetic_atom": 0.0}, {"order": "no moments", "energy_meV_per_magnetic_atom": 1.6}]}, "structure": {"cell": {"a": 12.326, "b": 6.49, "c": 7.149, "beta": 105.92}, "sites": [["Bi", "2a", 0, 0, 0], ["Bi", "4i", 0.3063, 0, 0.6473], ["Bi", "4i", 0.309, 0, 0.1374], ["In", "4h", 0, 0.2412, 0.5], ["O", "4i", 0.0208, 0, 0.3101], ["O", "4i", 0.4944, 0, 0.6993], ["O", "8j", 0.1376, 0.2136, 0.0408], ["O", "8j", 0.1776, 0.2946, 0.6026]], "relaxed_in": "r²SCAN", "starting_structure": "a calculated one from the Alexandria database"}, "ground_state": {"method": "r²SCAN", "program": "dft", "energy_above_hull_meV_per_atom": 85}, "notes_on_the_results": {"notes": ["By their coarse meshes of k-points, the list's energies can be several meV off.", "The polarisation is averaged over about 0.1 eV, and is negative since it favours the minority spin.", "The magnetic order is undecided, since the lowest states are too close to rank with confidence. One of them has opposed spins and no net moment, and the values are for another.", "No state is clearly lower than this one, of those found from 18 collinear starts. The list's distances and energies, per magnetic atom, are from rougher runs with fewer k-points, on the structure relaxed from parallel spins. One rougher run, whose opposed spins are slight within the atomic spheres, ended 0.9 meV per magnetic atom below parallel spins, and isn't counted among the other states. The atoms that count as magnetic here are 1/3 of the O.", "The majority spin has a gap of 1.22 eV, with the Fermi level within 0.05 eV of its lower edge.", "By the formula's charges, its Bi has a partly filled s shell, so in the real crystal those ions may split into two valences, and have no moments. In our tests the lowest forms of BaBiO₃, SrBiO₃ and BiO₂ had two Bi sites and no moments."]}}